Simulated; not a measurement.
{"formula": "Al4Cr2O9", "space_group": "P-3c1", "property": "magnetic ordering temperature, exchange couplings and magnons", "method": {"name": "r²SCAN linear response, with a classical Monte Carlo", "program": "The DFT code and UppASD 6.0.2", "known_error": "On insulators it came within a fifth of the measured ordering temperature for 10 of 16 in our first test, but within a quarter for only 3 of 11 in a second, where it gave 0.5 to 5 times the measured one."}, "notes": ["These values belong to the calculated collinear order, which may well not be the real one, and another order would have others.", "The spins are turned slightly, with all the electrons free to relax, and the energy is mapped on E = −Σ J e·e over pairs of unit vectors, so a positive J favours parallel spins.", "The response is on a k-mesh of 36 points, with 612 empty bands and a smearing of 0.05 eV.", "The response leaves out the U with which the crystal was relaxed.", "The model leaves out anisotropy, which can hold a collinear order against a small gain.", "The Curie–Weiss temperature is much rougher than an ordering temperature, and can have the wrong sign where couplings compete.", "A coupling's neighbours are the number of such pairs that an atom of its first site has, on average.", "With the same couplings, quantum spins S would have mean-field and Curie–Weiss temperatures (S + 1)/S times as large as these classical ones.", "For Cr, Mn, Fe and Ni, r²SCAN's couplings are about 1.1 to 1.7 times too strong (judging by Alaei et al., arXiv:2504.15764). Classical spins order too low, which partly hides that in the temperature.", "The remaining notes are on the crystal's structure and ground state.", "In our tests on oxides, the gap in r²SCAN with a U missed measured ones by 0.5 eV on average, and was about as often too wide as too narrow.", "r²SCAN+U can choose the wrong magnetic order, or give one to a crystal that really has none."], "caution": "Some of these results are doubtful; see the notes after them.", "values": {"neel_temperature_K": null, "mean_field_temperature_K": null, "curie_weiss_temperature_K": -177, "model_keeps_the_order": false, "magnon_bandwidth_meV": null, "mean_spins_with_what_they_induce_μB": {"Cr": 2.95}, "chief_couplings": [{"pair": "Cr–Cr", "distance_Å": 2.62, "neighbours": 1, "spins": "opposed", "J_meV": -43.5}, {"pair": "Cr–Cr", "distance_Å": 3.96, "neighbours": 1, "spins": "opposed", "J_meV": -0.6}, {"pair": "Cr–Cr", "distance_Å": 4.84, "neighbours": 6, "spins": "67% opposed", "J_meV": -0.5}]}, "structure": {"cell": {"a": 4.843, "c": 13.16}, "sites": [["Al", "4d", "1/3", "2/3", 0.019], ["Al", "4d", "1/3", "2/3", 0.3176], ["Cr", "4c", 0, 0, 0.1505], ["O", "6f", 0.3191, 0, 0.25], ["O", "12g", 0.0279, 0.3724, 0.9179]], "relaxed_in": "r²SCAN+U (U = 1 eV on Cr)", "starting_structure": "a calculated one from the Alexandria database"}, "ground_state": {"method": "r²SCAN+U", "program": "dft", "energy_above_hull_meV_per_atom": 16, "magnetic_order": "antiferromagnetic"}, "notes_on_the_results": {"notes": ["In this calculation it is an insulator.", "All of one atom's couplings add up to: Cr +45.8 meV. In such a sum each counts as positive where it favours this order. The model fades them out between 7 and 14 Å, and each sum is of the faded ones, though the chief couplings are given whole. In the model, parallel spins lie 46 meV per spin above this order, with the structure held.", "Cooled in UppASD, the model ends in a spiral or canted state, 0.41 meV per spin below this order. That gain is 1.8% of the cooled state's energy. In that state the Cr–Cr pairs at 4.84 Å that are parallel in this order have a mean cosine of −0.50, and the Cr–Cr pairs at 4.84 Å that are opposed in this order have a mean cosine of −0.50.", "In a classical Monte Carlo (UppASD) the cooled state orders at 13 K, against 179 K in mean field. Since that state isn't the collinear order that was calculated, neither of its temperatures is given as a value."]}, "run_times": {"this_property": ["r²SCAN single point (60 atoms, 30 k-points, spin-polarised, light settings): 16 s on 16 vCPUs (AMD EPYC).", "r²SCAN single point with exchange couplings (60 atoms, 36 k-points, spin-polarised): 16 min on 32 vCPUs (AMD EPYC).", "UppASD, classical Heisenberg Monte Carlo temperature scan with the model's ground state (8 spins and 656 couplings per cell, supercells of some thousands of spins): 29 s on 16 vCPUs (AMD EPYC).", "Together these used 8.5 vCPU-hours."]}}